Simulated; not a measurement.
{"formula": "AgInSnBr6", "space_group": "P4_2nm", "property": "Bader charges", "method": {"name": "r²SCAN+rVV10, with Bader's analysis of the density", "program": "our DFT code", "known_error": "In our tests on over 100 crystals, our DFT code's and VASP's mean charges of an element differed by 0.01 e in the median, and by about 0.3 e at most, in perchlorates, where our DFT code's match a calculation with all the electrons."}, "notes": ["A Bader charge is not an oxidation state: in a salt it's usually smaller, and in an alloy it also counts how the atoms share the space.", "Our own script averages the atoms' charges, and gives any maximum of the density on a bond between two like atoms of a non-metal or metalloid to those atoms.", "The values leave out spin–orbit coupling.", "The remaining notes are on the crystal's structure and ground state.", "r²SCAN+rVV10 puts Cu's and Ag's filled d levels too high, so such a compound's gap is typically 1 to 2 eV too narrow, and can close."], "values": {"mean_charges_e": {"Ag": 0.56, "In": 1.51, "Sn": 1.22, "Br": -0.55}, "mean_basin_volumes_Å3": {"Ag": 19.9, "In": 15.6, "Sn": 23.1, "Br": 36.9}}, "structure": {"cell": {"a": 6.709, "c": 12.457}, "sites": [["Ag", "2a", 0, 0, 0], ["In", "2a", 0, 0, 0.3355], ["Sn", "2a", 0, 0, 0.6698], ["Br", "4c", 0.1895, 0.1895, 0.1736], ["Br", "4c", 0.1997, 0.1997, 0.4903], ["Br", "4c", 0.2158, 0.2158, 0.8418]], "relaxed_in": "r²SCAN+rVV10", "starting_structure": "a calculated one from the Alexandria database"}, "ground_state": {"method": "r²SCAN+rVV10", "program": "our DFT code", "energy_above_hull_meV_per_atom": 50, "magnetic_order": "none"}, "run_times": {"this_property": ["Our DFT code, r²SCAN+rVV10 single point with Bader charges (18 atoms, 64 k-points): 63 s on 4 vCPUs (Intel Xeon)."]}}